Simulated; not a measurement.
{"material": "amorphous SiO₂/largely crystalline HfO₂ with an oxide layer of 75% Ba and 25% Lu", "family": "dipole layers between amorphous silica and largely crystalline hafnia", "design": {"dopant": "Ba", "codopant": "Lu", "share": 25}, "added_cations_1e14_per_cm2": {"Ba": 5.44, "Lu": 1.81}, "method": "Learned potentials made this structure. NEP89 quenched the two films, and PET-MAD relaxed them, and then, with every mass set to 25 u, melted the middle of the stack at 5000 K, held it at 3200 K for 4.5 ps, cooled it to 1400 K in 9 ps and then to 100 K, and relaxed it. r²SCAN at 500 eV (PAW, Γ point, dipole correction) then relaxed it for up to 12 steps, towards 0.12 eV/Å. Atoms tagged 0 stayed where the potentials put them, and those tagged 2 moved as one body. The undoped stacks' and crystalline oxides' values were calculated beforehand in the DFT code, with the same PAW files. A threshold shift is the vacuum step of a blank, which is the same stack with a layer of HfO₂, less this stack's.", "check_against_measurements": "This method missed its check: for six elements, differences between mean shifts were 0.32 V off, where 0.25 was allowed and predicting no change gives 0.44. That supports a large change's direction, and not its size. The other quantities are unchecked. No measured shift was compared for Ba. No measured shift was compared for Lu.", "limits": "There is no silicon channel, gate metal or fixed charge, and the layer was put at the interface by hand. The potentials have no explicit long-range electrostatics. PET-MAD's energies favour large dipoles more than r²SCAN's do, so it probably exaggerates differences between layers. The slab's free faces can set its gap. The melt's height is fixed by an assumed volume for each oxide, which the added thickness mostly repeats.", "note": "This is one small glass. Its step scatters from glass to glass by 0.6 to 1.2 V, depending on the layer, so only the mean of many is a prediction. A state's shares are as the DFT code divides it among the atoms, and another division would give other shares.", "zero_of_the_shifts": "The blank only adds HfO₂ to HfO₂, which should shift nothing, yet its vacuum step lies 0.26 ± 0.05 V from that of the stack with no layer, for an unknown cause. So the zero of these shifts is unsure by about that much, and those from the blank were mostly more negative than the measured ones.", "threshold_shift_of_all_cells_V": {"mean": -1.091, "standard_error": 0.083, "cells": 128, "mean_from_the_stack_with_no_layer": -0.827}, "r2SCAN": {"vacuum_step_hafnia_less_silica_eV": 0.183, "slab_gap_eV": 3.607, "highest_filled_state_shares": {"Si": 0.0, "O": 0.94, "Hf": 0.05, "Lu": 0.01, "Ba": 0.0}, "lowest_empty_state_shares": {"Si": 0.25, "O": 0.68, "Hf": 0.0, "Lu": 0.01, "Ba": 0.06}, "threshold_shift_V": -1.45, "largest_force_left_eV_per_angstrom": 0.078, "dopants": {"Ba": {"effective_coordination_number": 6.0, "oxygen_bond_angstrom": 2.763, "share_of_its_oxygens_on_Si": 0.77, "share_of_its_oxygens_on_Hf": 0.53}, "Lu": {"effective_coordination_number": 5.55, "oxygen_bond_angstrom": 2.221, "share_of_its_oxygens_on_Si": 0.23, "share_of_its_oxygens_on_Hf": 0.77}}, "Si_O_Si_bridges": 38, "oxygens_on_one_Si": 20, "O_O_bonds": 0}, "structure_from_the_learned_potentials": {"cell_angstrom": [10.5, 10.5, 29.0], "elements": "Si O Si O O O O O O Si O O Si O O O Si O O O Si O O O Si O O O O O Si O Si Si Si Si Si Si O O O O O Si Si O O O Si O O Si O Si Si O O Si O Si O O O O Si O O O O O Si O O O O Hf O O O O Hf O O Hf O Hf Hf O O O O O Hf O Hf O Hf O Hf Hf Hf O Hf O Hf O Hf O Hf O O Hf O O Hf O Hf O O O O O O Hf Hf Hf Hf O O O O Hf O O O O O O O O O Hf O O Lu O Ba O O Ba Ba O O O O Ba O O Ba Lu Ba", "tags": "11010110011110111000000011111010111100011100100100101001100110111001000112222112122212121111211211121212221122211211221112111221122222221111221211111111111111111", "positions_angstrom": [[9.563, 2.252, 12.391], [8.342, 1.075, 12.406], [9.562, 9.841, 6.294], [1.288, 9.306, 12.457], [8.583, 8.67, 5.686], [9.78, 2.655, 13.916], [6.718, 3.868, 12.668], [3.155, 3.699, 7.85], [9.185, 4.072, 5.59], [3.485, 5.809, 11.376], [4.165, 10.307, 9.56], [3.121, 1.445, 11.311], [7.473, 0.436, 11.152], [2.905, 9.26, 7.582], [3.872, 9.431, 11.94], [6.588, 3.442, 10.107], [2.686, 9.779, 9.092], [1.441, 1.63, 7.285], [7.373, 2.01, 5.769], [2.531, 6.176, 7.3], [7.741, 3.559, 6.221], [5.068, 5.57, 7.579], [2.299, 7.861, 5.359], [6.284, 1.317, 8.041], [4.289, 0.311, 11.132], [1.472, 2.897, 9.621], [1.551, 0.331, 9.577], [4.944, 6.415, 11.728], [10.108, 9.449, 14.798], [8.574, 0.166, 7.311], [0.501, 8.572, 13.753], [7.752, 3.458, 7.876], [5.315, 9.713, 15.932], [7.122, 2.41, 8.982], [7.518, 4.213, 11.285], [2.948, 1.346, 16.31], [7.122, 0.737, 6.784], [2.515, 6.272, 5.682], [0.587, 4.054, 7.305], [1.699, 8.085, 14.781], [1.65, 0.358, 16.307], [3.433, 5.632, 9.72], [2.121, 0.061, 5.381], [1.067, 1.28, 5.716], [9.054, 6.179, 16.771], [4.037, 5.784, 5.205], [10.129, 0.573, 5.382], [2.306, 8.501, 10.032], [3.575, 5.255, 8.134], [0.416, 9.106, 6.806], [0.42, 1.655, 11.665], [7.108, 8.424, 6.385], [8.992, 3.462, 11.437], [5.492, 5.781, 6.019], [1.964, 9.177, 6.256], [5.824, 0.697, 11.45], [4.248, 0.405, 16.012], [1.657, 3.068, 8.022], [7.347, 8.009, 7.945], [1.626, 1.61, 10.61], [7.692, 9.347, 11.082], [6.373, 9.893, 6.226], [2.424, 6.972, 11.941], [3.268, 4.605, 12.395], [2.492, 8.574, 11.678], [0.985, 2.749, 5.007], [1.237, 5.369, 5.134], [7.962, 1.308, 9.867], [6.233, 7.219, 5.753], [6.572, 4.59, 5.693], [0.334, 4.105, 5.704], [10.086, 7.472, 12.998], [9.283, 6.102, 18.457], [2.294, 8.044, 22.172], [0.532, 3.111, 23.987], [4.043, 6.93, 22.459], [5.789, 5.524, 21.973], [0.58, 1.882, 20.447], [2.387, 5.336, 17.319], [7.548, 0.304, 23.924], [7.665, 9.841, 17.439], [4.039, 3.115, 23.986], [0.538, 0.302, 23.93], [4.037, 1.679, 22.461], [6.635, 6.314, 14.436], [0.543, 6.928, 22.466], [9.693, 4.751, 19.927], [7.535, 3.113, 23.983], [5.308, 5.864, 17.849], [9.167, 3.177, 18.88], [0.412, 6.67, 20.302], [7.718, 9.447, 19.479], [9.286, 4.263, 23.56], [0.089, 9.344, 20.199], [5.817, 5.819, 19.799], [2.282, 0.267, 21.976], [9.28, 7.978, 19.588], [1.874, 8.121, 18.244], [5.645, 0.04, 19.935], [2.285, 4.262, 23.561], [2.185, 9.322, 19.873], [5.787, 2.795, 22.166], [0.811, 8.795, 16.54], [4.036, 5.554, 23.927], [0.533, 1.677, 22.458], [4.05, 8.362, 23.987], [7.193, 2.598, 18.555], [1.082, 4.224, 19.571], [5.788, 4.264, 23.555], [7.543, 8.363, 23.985], [5.794, 8.047, 22.164], [5.752, 6.863, 16.111], [8.625, 1.118, 17.571], [9.286, 5.523, 21.98], [2.339, 5.821, 19.242], [7.759, 5.758, 10.896], [9.296, 9.515, 23.556], [9.297, 8.045, 22.172], [7.458, 1.492, 20.334], [4.181, 9.302, 19.955], [6.863, 4.187, 19.711], [0.548, 8.36, 23.993], [4.403, 5.319, 15.412], [4.072, 4.099, 17.12], [2.463, 2.371, 19.68], [7.539, 1.679, 22.454], [5.796, 9.512, 23.556], [4.199, 1.57, 20.364], [6.184, 0.763, 18.182], [5.791, 0.27, 21.973], [7.534, 5.556, 23.933], [7.543, 6.93, 22.46], [4.04, 0.304, 23.929], [2.284, 2.791, 22.175], [9.292, 0.27, 21.969], [2.28, 5.519, 21.977], [2.984, 2.749, 15.455], [1.995, 0.481, 19.019], [3.951, 6.643, 20.296], [5.006, 8.454, 14.97], [0.537, 5.552, 23.937], [2.295, 9.513, 23.561], [7.537, 6.879, 20.321], [9.286, 2.797, 22.167], [9.485, 0.716, 19.761], [10.401, 6.927, 16.243], [7.293, 2.564, 14.863], [7.761, 7.229, 16.66], [6.809, 10.341, 15.541], [5.844, 7.748, 9.743], [1.684, 5.466, 14.625], [3.689, 4.203, 19.271], [5.733, 8.845, 17.282], [3.062, 2.257, 17.728], [8.923, 4.686, 16.21], [9.564, 7.399, 10.444], [9.579, 9.004, 17.747], [5.954, 3.244, 17.07], [7.734, 8.474, 13.716], [5.255, 5.149, 13.402], [0.051, 2.669, 16.505]]}, "structure_after_r2SCAN": {"cell_angstrom": [10.5, 10.5, 29.0], "elements": "Si O Si O O O O O O Si O O Si O O O Si O O O Si O O O Si O O O O O Si O Si Si Si Si Si Si O O O O O Si Si O O O Si O O Si O Si Si O O Si O Si O O O O Si O O O O O Si O O O O Hf O O O O Hf O O Hf O Hf Hf O O O O O Hf O Hf O Hf O Hf Hf Hf O Hf O Hf O Hf O Hf O O Hf O O Hf O Hf O O O O O O Hf Hf Hf Hf O O O O Hf O O O O O O O O O Hf O O Lu O Ba O O Ba Ba O O O O Ba O O Ba Lu Ba", "tags": "11010110011110111000000011111010111100011100100100101001100110111001000112222112122212121111211211121212221122211211221112111221122222221111221211111111111111111", "positions_angstrom": [[9.578, 2.19, 12.318], [8.397, 0.986, 12.335], [9.562, 9.841, 6.294], [1.169, 9.17, 12.423], [8.583, 8.67, 5.686], [9.8, 2.615, 13.828], [6.701, 3.599, 12.599], [3.155, 3.699, 7.85], [9.185, 4.072, 5.59], [3.405, 5.711, 11.341], [4.207, 10.218, 9.577], [3.184, 1.441, 11.276], [7.49, 0.332, 11.131], [2.905, 9.26, 7.582], [3.796, 9.413, 11.956], [6.572, 3.427, 10.063], [2.714, 9.747, 9.106], [1.441, 1.63, 7.285], [7.373, 2.01, 5.769], [2.531, 6.176, 7.3], [7.741, 3.559, 6.221], [5.068, 5.57, 7.579], [2.299, 7.861, 5.359], [6.284, 1.317, 8.041], [4.308, 0.254, 11.138], [1.485, 2.91, 9.616], [1.619, 0.351, 9.543], [4.916, 6.076, 11.756], [9.757, 9.055, 14.562], [8.574, 0.166, 7.311], [0.306, 8.306, 13.584], [7.752, 3.458, 7.876], [4.911, 9.173, 15.515], [7.138, 2.381, 8.984], [7.504, 4.126, 11.291], [2.604, 0.849, 15.955], [7.122, 0.737, 6.784], [2.515, 6.272, 5.682], [0.587, 4.054, 7.305], [1.416, 7.757, 14.659], [1.258, -0.058, 15.969], [3.415, 5.677, 9.678], [2.121, 0.061, 5.381], [1.067, 1.28, 5.716], [8.652, 5.792, 16.486], [4.037, 5.784, 5.205], [10.129, 0.573, 5.382], [2.265, 8.483, 10.025], [3.575, 5.255, 8.134], [0.416, 9.106, 6.806], [0.457, 1.618, 11.616], [7.108, 8.424, 6.385], [8.996, 3.398, 11.354], [5.492, 5.781, 6.019], [1.964, 9.177, 6.256], [5.845, 0.611, 11.467], [3.853, -0.12, 15.559], [1.657, 3.068, 8.022], [7.347, 8.009, 7.945], [1.68, 1.616, 10.595], [7.68, 9.243, 11.015], [6.373, 9.893, 6.226], [2.466, 6.934, 11.916], [2.977, 4.424, 12.16], [2.438, 8.526, 11.682], [0.985, 2.749, 5.007], [1.237, 5.369, 5.134], [7.947, 1.246, 9.848], [6.233, 7.219, 5.753], [6.572, 4.59, 5.693], [0.334, 4.105, 5.704], [10.049, 7.178, 12.701], [8.864, 5.621, 18.142], [1.859, 7.394, 21.846], [0.096, 2.461, 23.662], [3.608, 6.28, 22.133], [5.353, 4.874, 21.648], [0.17, 1.233, 20.126], [1.912, 4.69, 17.052], [7.112, -0.346, 23.598], [7.221, 9.291, 17.099], [3.604, 2.465, 23.66], [0.102, -0.348, 23.604], [3.601, 1.03, 22.135], [6.31, 5.716, 14.365], [0.108, 6.278, 22.14], [9.103, 4.18, 19.589], [7.099, 2.464, 23.658], [4.93, 5.31, 17.598], [8.815, 2.524, 18.545], [-0.053, 6.039, 20.0], [7.232, 8.847, 19.152], [8.85, 3.613, 23.235], [-0.301, 8.73, 19.963], [5.423, 5.188, 19.525], [1.846, -0.383, 21.65], [8.853, 7.427, 19.332], [1.437, 7.55, 17.989], [5.25, -0.608, 19.605], [1.85, 3.612, 23.235], [1.779, 8.748, 19.619], [5.351, 2.145, 21.84], [0.444, 8.422, 16.378], [3.6, 4.904, 23.601], [0.098, 1.027, 22.133], [3.614, 7.713, 23.662], [6.822, 1.986, 18.255], [0.573, 3.613, 19.226], [5.353, 3.614, 23.229], [7.107, 7.713, 23.659], [5.358, 7.397, 21.838], [5.314, 6.381, 15.9], [8.134, 0.611, 17.177], [8.851, 4.873, 21.654], [1.868, 5.182, 18.997], [7.714, 5.699, 10.971], [8.861, 8.866, 23.231], [8.861, 7.395, 21.846], [7.039, 0.889, 20.003], [3.771, 8.682, 19.658], [6.764, 3.709, 19.398], [0.112, 7.71, 23.667], [3.966, 4.869, 15.194], [3.678, 3.543, 16.826], [2.042, 1.748, 19.368], [7.103, 1.029, 22.129], [5.36, 8.862, 23.23], [3.752, 0.943, 20.045], [5.74, 0.196, 17.863], [5.355, -0.379, 21.648], [7.099, 4.906, 23.607], [7.107, 6.28, 22.134], [3.604, -0.346, 23.603], [1.849, 2.141, 21.85], [8.856, -0.38, 21.643], [1.844, 4.869, 21.652], [2.724, 2.291, 15.167], [1.552, -0.146, 18.656], [3.533, 6.008, 19.992], [4.607, 7.882, 14.596], [0.102, 4.902, 23.612], [1.859, 8.863, 23.235], [7.108, 6.291, 20.012], [8.85, 2.148, 21.841], [9.104, 0.089, 19.383], [9.971, 6.57, 15.943], [7.253, 2.14, 14.736], [7.375, 6.889, 16.428], [6.429, 9.756, 15.175], [5.884, 7.538, 9.829], [1.282, 5.131, 14.358], [3.278, 3.596, 18.982], [5.248, 8.349, 16.923], [2.702, 1.676, 17.421], [8.526, 4.308, 15.912], [9.568, 7.36, 10.247], [9.206, 8.649, 17.559], [5.583, 2.733, 16.811], [7.555, 7.747, 13.53], [4.962, 4.567, 13.291], [-0.102, 2.45, 16.458]]}, "run_times": ["melt and quench of 2 cells with the learned potential PET-MAD, 64 runs (161 atoms): 1,954 to 5,116 s each on 4 vCPUs (AMD EPYC, Intel Xeon).", "r²SCAN relaxation, 128 runs (161 atoms): 110 to 1,022 s each on 16 vCPUs (AMD EPYC, Intel Xeon).", "HSE06 single point, 4 runs (161 atoms): 421 to 685 s each on 16 vCPUs (AMD EPYC, Intel Xeon)."]}